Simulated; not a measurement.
{"formula": "AuGeTeO6", "space_group": "C2/c", "property": "band gap and magnetic moments under pressure", "method": {"name": "r²SCAN, from cells of slightly less and more volume with the shape and atoms relaxed, at 0 K", "program": "dft", "known_error": "In our tests of r²SCAN on nine mostly stiff crystals without moments, the gap's dE/d ln V was on average 1.0 eV from the measured one and its dE/dP 7 meV per GPa, though a soft crystal's error per GPa can be many times that, and those tests say nothing of a magnet's slopes."}, "notes": ["The slopes leave out spin–orbit coupling, which can change them.", "The remaining notes are on the crystal's structure and ground state.", "r²SCAN can choose the wrong magnetic order, or give one to a crystal that really has none."], "caution": "The crystal's structure or ground state is in some doubt; see the notes after the results.", "structure": {"cell": {"a": 5.017, "b": 8.961, "c": 9.847, "beta": 92.8}, "sites": [["Au", "4a", 0, 0, 0], ["Ge", "4e", 0, 0.2886, 0.25], ["Te", "4e", 0, 0.6208, 0.25], ["O", "8f", 0.1426, 0.4538, 0.3558], ["O", "8f", 0.1904, 0.1426, 0.3625], ["O", "8f", 0.2044, 0.2357, 0.8528]], "relaxed_in": "r²SCAN", "starting_structure": "a calculated one from the Alexandria database"}, "values": {"gap_slope_with_pressure_meV_per_GPa": 15.1, "gap_slope_with_log_volume_eV": -1.52, "least_direct_gap_slope_with_log_volume_eV": -1.52, "log_moment_slope_with_log_volume": -0.48, "hydrostatic_bulk_modulus_GPa": 101}, "ground_state": {"method": "r²SCAN", "program": "dft", "energy_above_hull_meV_per_atom": 72, "band_gap_eV": 0.83, "band_gap_with_spin_orbit_eV": 0.78, "magnetic_order": "antiferromagnetic"}, "notes_on_the_results": {"notes": ["With 2% less and more volume (steps of 0.02 in ln V), and the shape and atoms relaxed, in the same magnetic order, the pressure changes by +2.17 and −1.88 GPa, which is a bulk modulus of 101 GPa. Each 1% of volume changes a by 0.11%, b by 0.21% and c by 0.68%, and the angles too.", "The r²SCAN gap changes by +30 meV when squeezed and by −31 meV when stretched, so dE/d ln V is −1.52 eV and dE/dP is 15.1 meV per GPa.", "The gap stays direct, so the least direct gap has nearly the same slope.", "The integral of the spin density's size, which is 0.11 μB per atom, changes by +0.90% when squeezed and by −1.02% when stretched, so d ln m/d ln V is −0.48.", "The remaining notes are on the crystal's structure and ground state.", "The crystal's relaxation began in space group P-31c with 18 atoms in the primitive cell, and didn't keep that symmetry.", "Against the structure on which the magnetic orders were first compared, the lowest one's relaxation strains the crystal by up to 3.0% and shifts atoms by up to 0.46 Å.", "Without a U, the gap in r²SCAN of a compound with moments on an open d shell can be several times too narrow."]}, "run_times": {"this_property": ["r²SCAN relaxation in a fixed cell, 7 runs (36 atoms, 90 k-points, spin-polarised): from 37 s (1 step) to 2.8 min (6 steps) on 16 vCPUs, summing to 12 min.", "r²SCAN single point with band energies, 3 runs (36 atoms, 90 k-points, bands at 57 k-points, spin-polarised): 37 s to 2.3 min each on 16 vCPUs, summing to 3.6 min.", "Together these used 4.0 vCPU-hours."]}}